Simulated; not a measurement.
{"formula": "Zr6CrSn2", "space_group": "P-62m", "property": "Bader charges", "method": {"name": "r²SCAN, with Bader's analysis of the density", "program": "our DFT code", "known_error": "In our tests on over 100 crystals, our DFT code's and VASP's mean charges of an element differed by 0.01 e in the median, and by about 0.3 e at most, in perchlorates, where our DFT code's match a calculation with all the electrons."}, "notes": ["Sites are numbered by element in the order of the structure's list, and are given only where an element's atoms differ by 0.05 e or more.", "A Bader charge is not an oxidation state: in a salt it's usually smaller, and in an alloy it also counts how the atoms share the space.", "Our own script averages the atoms' charges, and gives any maximum of the density on a bond between two like atoms of a non-metal or metalloid to those atoms.", "Electrons between the atoms, as in an electride, count as an atom's unless the density has a maximum there.", "The values leave out spin–orbit coupling.", "The remaining notes are on the crystal's structure and ground state.", "r²SCAN puts the magnetic metals Cr, Fe and Co too low in energy beside many of their compounds, so one that has been made can seem unstable, most of all where that element is among its competing phases.", "r²SCAN can give a metal moments that are too large, or that the real one lacks, and can choose the wrong order."], "caution": "The crystal's structure or ground state is in some doubt; see the notes after the results.", "values": {"mean_charges_e": {"Zr": 0.91, "Cr": -1.85, "Sn": -1.8}, "charges_of_unlike_sites_e": {"Zr1": 0.97, "Zr2": 0.84}, "mean_basin_volumes_Å3": {"Zr": 18.9, "Cr": 24.0, "Sn": 31.2}}, "structure": {"cell": {"a": 7.927, "c": 3.669}, "sites": [["Zr", "3f", 0.3932, 0, 0], ["Zr", "3g", 0.7493, 0, 0.5], ["Cr", "1a", 0, 0, 0], ["Sn", "2d", "1/3", "2/3", 0.5]], "relaxed_in": "r²SCAN", "starting_structure": "a calculated one from the Alexandria database"}, "ground_state": {"method": "r²SCAN", "program": "our DFT code", "energy_above_hull_meV_per_atom": 48, "magnetic_order": "antiferromagnetic"}, "notes_on_the_results": {"notes": ["The remaining notes are on the crystal's structure and ground state.", "A non-collinear magnetic order, of which none was calculated, is likely to be lower.", "Against the structure on which the magnetic orders were first compared, the lowest one's relaxation strains the crystal by up to 2.5% and shifts atoms by up to 0.06 Å."]}, "run_times": {"this_property": ["Our DFT code, r²SCAN single point with Bader charges (18 atoms, 240 k-points, spin-polarised): 1.8 min on 16 vCPUs (AMD EPYC)."]}}